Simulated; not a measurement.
{"material": "amorphous SiO₂/largely crystalline HfO₂ with an oxide layer of 50% Ca and 50% Sm", "family": "dipole layers between amorphous silica and largely crystalline hafnia", "design": {"dopant": "Sm", "codopant": "Ca", "share": 50}, "added_cations_1e14_per_cm2": {"Ca": 3.63, "Sm": 3.63}, "method": "Learned potentials made this structure. NEP89 quenched the two films, and PET-MAD relaxed them, and then, with every mass set to 25 u, melted the middle of the stack at 5000 K, held it at 3200 K for 4.5 ps, cooled it to 1400 K in 9 ps and then to 100 K, and relaxed it. r²SCAN in our DFT code at 500 eV (PAW, Γ point, dipole correction) then relaxed it for up to 12 steps, towards 0.12 eV/Å. Atoms tagged 0 stayed where the potentials put them, and those tagged 2 moved as one body. The undoped stacks' and crystalline oxides' values were calculated beforehand in our DFT code, with the same PAW files. A threshold shift is the vacuum step of a blank, which is the same stack with a layer of HfO₂, less this stack's. The learned potential is poor for open 4f shells, so it melted Y in place of Sm, and only the DFT relaxation tells the two apart. There Sm is trivalent, with its 4f electrons held in the core, so their levels are left out of the gap.", "check_against_measurements": "This method missed its check: for six elements, differences between mean shifts were 0.32 V off, where 0.25 was allowed and predicting no change gives 0.44. That supports a large change's direction, and not its size. The other quantities are unchecked. No measured shift was compared for Ca. No measured shift was compared for Sm.", "limits": "There is no silicon channel, gate metal or fixed charge, and the layer was put at the interface by hand. The potentials have no explicit long-range electrostatics. PET-MAD's energies favour large dipoles more than r²SCAN's do, so it probably exaggerates differences between layers. The slab's free faces can set its gap. The melt's height is fixed by an assumed volume for each oxide, which the added thickness mostly repeats.", "note": "This is one small glass. Its step scatters from glass to glass by 0.6 to 1.2 V, depending on the layer, so only the mean of many is a prediction. A state's shares are as our DFT code divides it among the atoms, and another division would give other shares.", "caution": "Some of these results are doubtful; see the notes after them.", "zero_of_the_shifts": "The blank only adds HfO₂ to HfO₂, which should shift nothing, yet its vacuum step lies 0.26 ± 0.05 V from that of the stack with no layer, for an unknown cause. So the zero of these shifts is unsure by about that much, and those from the blank were mostly more negative than the measured ones.", "threshold_shift_of_all_cells_V": {"mean": -0.645, "standard_error": 0.078, "cells": 128, "mean_from_the_stack_with_no_layer": -0.38}, "r2SCAN": {"vacuum_step_hafnia_less_silica_eV": -0.319, "slab_gap_eV": 3.912, "highest_filled_state_shares": {"O": 0.95, "Si": 0.01, "Hf": 0.01, "Sm": 0.03, "Ca": 0.01}, "lowest_empty_state_shares": {"O": 0.41, "Si": 0.0, "Hf": 0.56, "Sm": 0.02, "Ca": 0.0}, "threshold_shift_V": -0.135, "largest_force_left_eV_per_angstrom": 0.101, "dopants": {"Ca": {"effective_coordination_number": 4.74, "oxygen_bond_angstrom": 2.369, "share_of_its_oxygens_on_Si": 0.72, "share_of_its_oxygens_on_Hf": 0.33}, "Sm": {"effective_coordination_number": 5.62, "oxygen_bond_angstrom": 2.318, "share_of_its_oxygens_on_Si": 0.32, "share_of_its_oxygens_on_Hf": 0.58}}, "Si_O_Si_bridges": 42, "oxygens_on_one_Si": 12, "O_O_bonds": 0}, "structure_from_the_learned_potentials": {"cell_angstrom": [10.5, 10.5, 29.0], "elements": "O O Si Si Si O O O Si O O Si O O Si O Si O Si Si O O O O O Si O Si O O O O Si O Si Si O O Si O O O O Si O O O O O O Si O O Si O O O O O O Si O Si O Si Si O O O Si Si O O O O O O O Hf O O Hf O Hf O Hf Hf O Hf O Hf Hf O O Hf O O O Hf O O O O O O Hf O O Hf O O Hf O O Hf O Hf O Hf O Hf Hf Hf O Hf O Hf O O O Hf O O O O O O O O O Hf O O Hf Sm Ca O Sm O Ca Sm O O O Sm O O O Ca Ca O O", "tags": "111000111001100110111010000111100000001000100111101011110011111010111000221111211121221112211211222122211221112111112111122122111212121122111112111111111111111111", "positions_angstrom": [[5.71, 9.437, 10.701], [9.874, 1.078, 10.101], [10.457, 5.366, 10.607], [5.177, 0.056, 6.792], [10.236, 8.836, 7.178], [8.065, 0.122, 8.491], [0.52, 5.698, 12.054], [1.938, 9.893, 10.276], [5.959, 2.625, 11.523], [1.141, 4.42, 7.571], [4.697, 5.555, 5.611], [0.25, 2.254, 10.75], [7.009, 3.545, 12.296], [2.021, 5.082, 5.207], [1.091, 3.98, 6.005], [2.935, 8.512, 12.576], [8.006, 6.503, 15.651], [6.965, 6.523, 6.755], [9.185, 10.204, 9.581], [4.941, 4.729, 9.486], [0.888, 6.024, 9.42], [5.476, 10.496, 8.355], [7.923, 7.073, 9.022], [4.266, 1.364, 6.393], [8.49, 2.088, 6.762], [3.159, 6.142, 5.737], [2.283, 10.496, 5.421], [5.45, 0.325, 9.905], [10.309, 3.74, 10.389], [1.761, 2.076, 10.266], [5.986, 5.738, 10.261], [9.384, 10.019, 6.382], [2.674, 8.983, 5.935], [4.204, 9.258, 6.512], [2.622, 1.268, 6.405], [8.585, 3.684, 6.418], [8.774, 4.814, 7.599], [2.877, 6.382, 7.324], [2.454, 0.781, 9.584], [6.706, 0.15, 6.186], [2.934, 7.616, 5.053], [1.292, 8.655, 6.766], [2.216, 0.463, 12.597], [8.154, 0.487, 6.913], [1.854, 2.555, 5.826], [8.418, 9.542, 10.835], [3.329, 5.011, 9.354], [6.876, 9.62, 13.052], [5.006, 3.46, 10.477], [9.471, 7.399, 6.985], [4.083, 2.361, 13.882], [7.084, 4.106, 5.828], [7.161, 7.439, 11.638], [1.386, 1.598, 13.373], [6.489, 1.403, 10.562], [8.34, 5.858, 14.202], [10.009, 3.853, 5.572], [5.543, 4.683, 7.975], [9.878, 5.768, 19.979], [0.399, 8.968, 12.367], [7.46, 6.419, 10.417], [2.493, 2.818, 13.552], [1.84, 9.502, 11.898], [2.164, 1.002, 7.965], [7.04, 9.076, 11.575], [2.068, 5.464, 8.388], [0.168, 2.169, 12.413], [3.973, 0.922, 10.07], [4.966, 1.829, 12.627], [8.352, 6.4, 7.617], [6.032, 5.204, 6.501], [10.206, 9.215, 8.758], [9.413, 3.325, 22.302], [1.907, 10.186, 21.684], [2.052, 1.696, 20.054], [3.728, 4.424, 17.333], [8.538, 8.642, 17.918], [3.214, 7.937, 20.186], [3.35, 8.586, 22.132], [0.794, 5.094, 14.73], [7.885, 4.219, 20.419], [2.084, 0.918, 16.414], [9.992, 8.67, 23.947], [5.99, 3.725, 21.189], [1.938, 1.591, 23.608], [3.119, 1.549, 21.946], [6.939, 9.391, 16.914], [5.04, 5.691, 21.134], [7.824, 2.078, 16.426], [4.167, 3.368, 22.098], [8.724, 1.407, 22.098], [0.638, 0.131, 19.963], [6.148, 3.074, 16.844], [6.848, 4.742, 22.843], [6.034, 10.296, 20.989], [3.462, 1.616, 17.764], [9.804, 7.02, 22.061], [7.25, 7.732, 23.873], [5.975, 6.606, 22.922], [3.845, 1.162, 14.953], [9.918, 10.161, 21.807], [1.543, 3.542, 21.809], [2.019, 8.637, 23.762], [6.899, 1.925, 21.377], [5.41, 3.671, 19.241], [0.664, 6.912, 23.522], [1.761, 6.801, 21.823], [4.516, 6.768, 17.96], [5.204, 7.391, 19.758], [2.657, 5.053, 19.97], [1.93, 5.017, 23.832], [5.293, 1.819, 18.384], [7.923, 8.996, 20.474], [0.735, 0.288, 17.927], [9.577, 3.538, 19.595], [5.697, 9.213, 19.134], [8.758, 5.229, 22.063], [3.175, 6.71, 15.009], [2.469, 3.411, 18.622], [7.674, 8.076, 15.495], [8.507, 7.386, 19.477], [3.061, 5.162, 22.123], [0.55, 3.374, 23.503], [4.778, 1.228, 20.214], [8.42, 8.529, 22.468], [9.934, 1.409, 23.79], [3.49, 7.826, 16.58], [0.658, 4.186, 18.555], [8.866, 3.012, 17.87], [7.417, 10.322, 22.466], [1.418, 6.696, 19.673], [9.954, 5.2, 23.843], [0.03, 8.197, 15.057], [5.434, 8.377, 21.685], [7.493, 6.791, 21.426], [1.753, 7.061, 17.722], [3.98, 6.753, 23.184], [4.346, 0.01, 22.37], [9.701, 1.605, 20.238], [0.271, 8.485, 19.559], [5.657, 5.031, 17.607], [6.879, 0.752, 17.937], [9.063, 6.153, 16.852], [0.726, 10.259, 23.396], [1.22, 7.162, 13.619], [9.017, 9.447, 14.008], [8.811, 5.603, 10.789], [10.212, 4.315, 16.413], [7.892, 0.208, 15.686], [4.657, 9.741, 13.756], [0.21, 8.595, 17.104], [4.646, 3.792, 14.364], [5.097, 8.978, 16.096], [8.881, 3.11, 15.148], [2.77, 4.529, 15.319], [2.318, 9.416, 16.336], [6.521, 5.759, 15.968], [6.825, 6.381, 18.838], [9.418, 4.215, 13.164], [6.249, 5.221, 13.622], [0.838, 1.075, 14.782], [1.659, 2.992, 16.637]]}, "structure_after_r2SCAN": {"cell_angstrom": [10.5, 10.5, 29.0], "elements": "O O Si Si Si O O O Si O O Si O O Si O Si O Si Si O O O O O Si O Si O O O O Si O Si Si O O Si O O O O Si O O O O O O Si O O Si O O O O O O Si O Si O Si Si O O O Si Si O O O O O O O Hf O O Hf O Hf O Hf Hf O Hf O Hf Hf O O Hf O O O Hf O O O O O O Hf O O Hf O O Hf O O Hf O Hf O Hf O Hf Hf Hf O Hf O Hf O O O Hf O O O O O O O O O Hf O O Hf Sm Ca O Sm O Ca Sm O O O Sm O O O Ca Ca O O", "tags": "111000111001100110111010000111100000001000100111101011110011111010111000221111211121221112211211222122211221112111112111122122111212121122111112111111111111111111", "positions_angstrom": [[5.716, 9.457, 10.682], [9.885, 1.064, 10.124], [10.435, 5.355, 10.544], [5.177, 0.056, 6.792], [10.236, 8.836, 7.178], [8.065, 0.122, 8.491], [0.53, 5.672, 11.974], [1.984, 9.93, 10.222], [6.046, 2.649, 11.475], [1.141, 4.42, 7.571], [4.697, 5.555, 5.611], [0.258, 2.275, 10.714], [7.111, 3.566, 12.226], [2.021, 5.082, 5.207], [1.091, 3.98, 6.005], [2.995, 8.598, 12.504], [8.118, 6.673, 15.619], [6.965, 6.523, 6.755], [9.186, 10.201, 9.585], [4.94, 4.748, 9.482], [0.871, 6.045, 9.376], [5.476, 10.496, 8.355], [7.924, 7.098, 9.009], [4.266, 1.364, 6.393], [8.49, 2.088, 6.762], [3.159, 6.142, 5.737], [2.283, 10.496, 5.421], [5.468, 0.352, 9.897], [10.28, 3.736, 10.289], [1.768, 2.116, 10.227], [5.962, 5.794, 10.228], [9.384, 10.019, 6.382], [2.674, 8.983, 5.935], [4.204, 9.258, 6.512], [2.622, 1.268, 6.405], [8.585, 3.684, 6.418], [8.774, 4.814, 7.599], [2.877, 6.382, 7.324], [2.488, 0.827, 9.57], [6.706, 0.15, 6.186], [2.934, 7.616, 5.053], [1.292, 8.655, 6.766], [2.252, 0.528, 12.552], [8.154, 0.487, 6.913], [1.854, 2.555, 5.826], [8.414, 9.536, 10.834], [3.322, 5.003, 9.355], [6.863, 9.629, 13.039], [5.06, 3.484, 10.462], [9.471, 7.399, 6.985], [4.183, 2.428, 13.783], [7.084, 4.106, 5.828], [7.159, 7.44, 11.633], [1.473, 1.699, 13.326], [6.544, 1.424, 10.5], [8.496, 6.006, 14.187], [10.009, 3.853, 5.572], [5.543, 4.683, 7.975], [10.045, 5.923, 19.97], [0.43, 9.063, 12.268], [7.449, 6.434, 10.396], [2.612, 2.896, 13.419], [1.885, 9.576, 11.842], [2.164, 1.002, 7.965], [7.029, 9.077, 11.568], [2.068, 5.464, 8.388], [0.227, 2.244, 12.379], [4.004, 0.983, 10.059], [5.073, 1.828, 12.57], [8.352, 6.4, 7.617], [6.032, 5.204, 6.501], [10.206, 9.215, 8.758], [9.579, 3.498, 22.297], [2.073, 10.358, 21.678], [2.203, 1.858, 20.049], [3.883, 4.57, 17.386], [8.603, 8.812, 17.928], [3.368, 8.117, 20.177], [3.516, 8.758, 22.127], [0.932, 5.137, 14.623], [8.036, 4.414, 20.423], [2.218, 1.068, 16.41], [10.158, 8.842, 23.942], [6.158, 3.895, 21.19], [2.104, 1.763, 23.603], [3.285, 1.722, 21.94], [7.028, 9.552, 16.914], [5.201, 5.866, 21.122], [7.918, 2.218, 16.419], [4.333, 3.54, 22.093], [8.891, 1.579, 22.092], [0.79, 0.302, 19.967], [6.255, 3.239, 16.814], [7.015, 4.914, 22.838], [6.2, 10.476, 20.99], [3.602, 1.749, 17.755], [9.97, 7.192, 22.056], [7.417, 7.905, 23.868], [6.141, 6.778, 22.917], [3.935, 1.291, 14.912], [10.084, 10.333, 21.802], [1.709, 3.714, 21.804], [2.185, 8.81, 23.757], [7.074, 2.093, 21.349], [5.612, 3.845, 19.238], [0.83, 7.084, 23.517], [1.927, 6.974, 21.818], [4.666, 6.928, 17.957], [5.364, 7.562, 19.752], [2.792, 5.224, 19.961], [2.096, 5.189, 23.826], [5.422, 2.002, 18.378], [8.072, 9.184, 20.468], [0.892, 0.449, 17.93], [9.696, 3.69, 19.594], [5.847, 9.383, 19.128], [8.924, 5.402, 22.058], [3.318, 6.89, 15.003], [2.602, 3.56, 18.638], [7.746, 8.233, 15.476], [8.675, 7.572, 19.492], [3.228, 5.334, 22.118], [0.716, 3.546, 23.498], [4.93, 1.427, 20.218], [8.586, 8.701, 22.463], [10.1, 1.581, 23.785], [3.597, 7.98, 16.586], [0.783, 4.288, 18.57], [8.945, 3.138, 17.885], [7.584, 10.495, 22.461], [1.569, 6.874, 19.689], [10.12, 5.372, 23.838], [0.066, 8.324, 14.95], [5.601, 8.55, 21.68], [7.658, 6.976, 21.414], [1.886, 7.216, 17.715], [4.146, 6.925, 23.178], [4.512, 0.182, 22.365], [9.858, 1.765, 20.233], [0.374, 8.626, 19.568], [5.82, 5.208, 17.634], [6.975, 0.914, 17.91], [9.199, 6.391, 16.819], [0.892, 10.431, 23.391], [1.286, 7.223, 13.538], [9.032, 9.563, 13.949], [8.795, 5.604, 10.752], [10.323, 4.475, 16.397], [8.022, 0.344, 15.678], [4.664, 9.792, 13.79], [0.273, 8.746, 17.045], [4.799, 3.851, 14.214], [5.191, 9.14, 16.103], [8.921, 3.259, 15.116], [2.972, 4.647, 15.298], [2.435, 9.566, 16.247], [6.663, 5.881, 15.942], [6.98, 6.552, 18.83], [9.53, 4.284, 13.156], [6.432, 5.252, 13.617], [0.96, 1.253, 14.771], [1.812, 3.126, 16.646]]}, "notes_on_the_results": {"known_limit": "Where our DFT code holds a lanthanide's 4f shell in the core, it uses pslibrary's PAW files with an added f projector. That projector was set by agreement with VASP, so a repeat in VASP isn't wholly independent. "}, "run_times": ["melt and quench of 2 cells with the learned potential PET-MAD, 64 runs (162 atoms): 2,143 to 5,808 s each on 4 vCPUs (AMD EPYC, Intel Xeon).", "r²SCAN relaxation in our DFT code, 128 runs (162 atoms): 126 to 911 s each on 16 vCPUs (AMD EPYC, Intel Xeon).", "HSE06 single point in our DFT code, 4 runs (162 atoms): 661 to 1,191 s each on 16 vCPUs (AMD EPYC, Intel Xeon)."]}